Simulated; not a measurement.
{"formula": "LaEuCuO4", "space_group": "I4mm", "property": "Bader charges", "method": {"name": "r²SCAN+U (U = 3 eV on Cu), with Bader's analysis of the density", "program": "our DFT code", "known_error": "In our tests on over 100 crystals, our DFT code's and VASP's mean charges of an element differed by 0.01 e in the median, and by about 0.3 e at most, in perchlorates, where our DFT code's match a calculation with all the electrons."}, "notes": ["Sites are numbered by element in the order of the structure's list, and are given only where an element's atoms differ by 0.05 e or more.", "A Bader charge is not an oxidation state: in a salt it's usually smaller, and in an alloy it also counts how the atoms share the space.", "Our own script averages the atoms' charges, and gives any maximum of the density on a bond between two like atoms of a non-metal or metalloid to those atoms.", "The remaining notes are on the crystal's structure and ground state.", "r²SCAN puts Eu's filled 4f levels too high, which narrows the gap of a compound of divalent Eu or closes it, and its volume can be 5% too small. It also binds trivalent Eu too weakly, by about 0.6 eV for each Eu atom beyond its usual error, in our test against measurement.", "Beside the open 4f shell of trivalent Ce, Eu or Yb, the gap in r²SCAN+U usually opens at the 4f levels, and was 4 to 8 times too narrow in our tests on five oxides.", "r²SCAN+U can choose the wrong magnetic order, or give one to a crystal that really has none."], "caution": "The crystal's structure or ground state is in some doubt; see the notes after the results.", "structure": {"cell": {"a": 3.946, "c": 12.267}, "sites": [["La", "2a", 0, 0, 0], ["Eu", "2a", 0, 0, 0.2967], ["Cu", "2a", 0, 0, 0.6573], ["O", "4b", 0, 0.5, 0.1555], ["O", "4b", 0, 0.5, 0.3955]], "relaxed_in": "r²SCAN+U (U = 3 eV on Cu)", "starting_structure": "a calculated one, made by putting other elements into a structure from the Materials Project or the Crystallography Open Database and relaxing it with the learned potential PET-OMat"}, "values": {"mean_charges_e": {"La": 2.1, "Eu": 2.05, "Cu": 1.05, "O": -1.3}, "charges_of_unlike_sites_e": {"O1": -1.27, "O2": -1.34}, "mean_basin_volumes_Å3": {"La": 17.7, "Eu": 14.7, "Cu": 12.0, "O": 12.8}}, "ground_state": {"method": "r²SCAN+U", "program": "our DFT code", "energy_above_hull_meV_per_atom": 0, "magnetic_order": "antiferromagnetic"}, "notes_on_the_results": {"notes": ["The remaining notes are on the crystal's structure and ground state.", "Its Eu has a moment of about 6 μB, which marks it as trivalent, or nearly so. The real trivalent ion has no moment in its ground state, since its orbital moment, which is left out here, cancels its spin. r²SCAN+U also puts its one empty majority-spin 4f level at or just above the Fermi level, which closes any real gap or makes it far too narrow."]}, "run_times": {"this_property": ["Our DFT code, r²SCAN+U single point with Bader charges (14 atoms, 200 k-points, spin-polarised): 35 s on 16 vCPUs (AMD EPYC)."]}}